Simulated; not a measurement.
{"formula": "Cs2Pt(IO3)6", "space_group": "R-3", "property": "electric field gradients and quadrupole couplings", "method": {"name": "r²SCAN", "program": "dft", "known_error": "In our tests on 74 crystals, 83 quadrupole couplings of various elements lay typically 10% from the measured ones, and within 25% four times in five, though small ones can be far off."}, "notes": ["The gradients are for atoms at rest. Vzz is the tensor's principal value of largest size. A coupling is the size of eQVzz/h, for the isotope's tabulated quadrupole moment Q (Stone, IAEA, INDC(NDS)-0833, 2021). A site's number counts its element's sites in the structure's order.", "Spin–orbit coupling is left out, which can move the gradients at and beside Pt and I. In our tests it moved some heavy elements' by next to nothing, and Bi's in Bi₂Se₃ by over half.", "The remaining notes are on the crystal's structure and ground state.", "In our tests on compounds of Rh, Ir, Pd, Pt or Au with oxygen or a halogen, the gap in r²SCAN was typically 30 to 50% narrower than HSE06's, which may itself be too wide.", "With spin–orbit coupling a gap in r²SCAN is usually too narrow, so it needn't be nearer the real one than the gap without."], "structure": {"cell": {"a": 11.678, "c": 11.729}, "sites": [["Cs", "6c", 0, 0, 0.3377], ["Pt", "3a", 0, 0, 0], ["I", "18f", 0.0278, 0.417, 0.7726], ["O", "18f", 0.0386, 0.5703, 0.3625], ["O", "18f", 0.0556, 0.5306, 0.1301], ["O", "18f", 0.0766, 0.9205, 0.1049]], "relaxed_in": "r²SCAN", "starting_structure": "a calculated one from the Materials Cloud three-dimensional crystals database, as copied in the data set Massive Atomic Diversity"}, "values": {"sites": {"Cs": {"Vzz_1e21_V_per_m2": 5.14, "asymmetry": 0.0, "isotope": "133Cs", "quadrupole_coupling_size_MHz": 0.426, "highest_NQR_line_MHz": 0.091}, "Pt": {"Vzz_1e21_V_per_m2": null}, "I": {"Vzz_1e21_V_per_m2": -53.8, "asymmetry": 0.32, "Vzz_axis": "at 54° to its shortest bond (to O)", "isotope": "127I", "quadrupole_coupling_size_MHz": 895, "highest_NQR_line_MHz": 263}, "O1": {"Vzz_1e21_V_per_m2": 13.8, "asymmetry": 0.02, "isotope": "17O", "quadrupole_coupling_size_MHz": 8.57, "highest_NQR_line_MHz": 2.57}, "O2": {"Vzz_1e21_V_per_m2": 15.5, "asymmetry": 0.13, "isotope": "17O", "quadrupole_coupling_size_MHz": 9.57, "highest_NQR_line_MHz": 2.86}, "O3": {"Vzz_1e21_V_per_m2": 14.7, "asymmetry": 0.79, "isotope": "17O", "quadrupole_coupling_size_MHz": 9.1, "highest_NQR_line_MHz": 2.49}}}, "ground_state": {"method": "r²SCAN", "program": "dft", "energy_above_hull_meV_per_atom": 0, "magnetic_order": "none"}, "notes_on_the_results": {"notes": ["In 10²¹ V/m², Vzz comes out as −3.16 (asymmetry 0.00) at Pt. That isn't given as a value, since it's what is left of large parts that cancel, on which our codes have disagreed.", "By Löwdin's projections, I's p orbital along the axis of Vzz holds 1.15 electrons, and the two across it 0.85 each on average. These counts move charge from anions to cations, so they compare only between sites with like neighbours, and to about 0.03 electron. In our tests such counts followed large changes of a gradient, but not always those of about 10%."]}, "run_times": {"this_property": ["r²SCAN single point with electric field gradients (27 atoms, 100 k-points): 14 s on 16 vCPUs (AMD EPYC).", "r²SCAN single point (27 atoms, 100 k-points): 18 s on 16 vCPUs (AMD EPYC).", "Together these used 8.5 vCPU-minutes."]}}